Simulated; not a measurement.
{"formula": "CdBe2Se3", "space_group": "Fdd2", "property": "point defect", "of": {"defect": "interstitial Be"}, "method": {"name": "DD-RSH-CAM supercell at one k-point, with the atoms held where r²SCAN left them after a search in PBEsol, and corrected for its size", "program": "VASP 6.6.1, with our DFT code for the band gap and the permittivities, and pydefect 0.10.1 for the correction"}, "notes": ["Charges from +2 to −4 were calculated, in a supercell of 72 atoms whose images lie 10.8 Å apart. There, at one mean-value k-point, away from Γ, VASP relaxed 15 defect structures with PBEsol, and then, with r²SCAN, the best at each charge that the defect held. A relaxation stops, often at its first step in the second functional, once it is predicted to gain under 4 meV more in the first or 8 meV in the second, and that gain is counted. One that runs out of steps may have up to 50 meV left. The size correction (after Kumagai and Oba) uses a static permittivity of 8.8 to 9.3 by axis.", "Each charge's spin was chosen at a k-point that splits degenerate levels, and in PBEsol unless another came close there, so a higher one may be the true one. Only its likeliest places were calculated, so a lower one may have been missed. Only the nearest neighbours are listed, so longer bonds may be left out.", "The remaining notes are on the crystal's structure and ground state.", "The gap in r²SCAN is typically 20 to 30% too narrow, by our tests."], "caution": "Some of these results are doubtful; see the notes after them.", "structure": {"cell": {"a": 7.817, "b": 23.376, "c": 10.769}, "sites": [["Cd", "16b", 0.0056, 0.172, 0], ["Be", "8a", 0, 0, 0.0007], ["Be", "8a", 0, 0, 0.4989], ["Be", "16b", 0.0016, 0.1649, 0.4972], ["Se", "16b", 0.0033, 0.2635, 0.1389], ["Se", "16b", 0.0268, 0.4243, 0.6218], ["Se", "16b", 0.0283, 0.082, 0.6102]], "relaxed_in": "r²SCAN", "starting_structure": "a calculated one from the Alexandria database"}, "values": {"host_band_gap_eV": 3.85, "stable_charges": [2, 1, 0, -1, -2], "transition_levels": [{"charges": "+2/+1", "above_valence_band_eV": 2.77, "below_conduction_band_eV": 1.07}, {"charges": "+1/0", "above_valence_band_eV": 2.78, "below_conduction_band_eV": 1.07}, {"charges": "0/-1", "above_valence_band_eV": 2.95, "below_conduction_band_eV": 0.89}, {"charges": "-1/-2", "above_valence_band_eV": 3.05, "below_conduction_band_eV": 0.8}]}, "ground_state": {"method": "r²SCAN", "program": "our DFT code", "energy_above_hull_meV_per_atom": 52, "magnetic_order": "none"}, "notes_on_the_results": {"notes": ["VASP then ran DD-RSH-CAM on seven of the defect's structures and on the perfect cell, with the atoms held. Those are the states that were stable in r²SCAN or might become so, and the hybrid hasn't tested any other charge. The valence-band top is the perfect cell's highest level, moved by r²SCAN's step from its k-point to the true top, and the gap of 3.8 eV is DD-RSH-CAM's by our DFT code. DD-RSH-CAM's share of exact exchange falls from 100% at short range to 17% at long range, which is the inverse of the crystal's electronic permittivity, and is half way between at 0.4 Å.", "As the Fermi level rises through the gap, the defect's charge goes from +2 to +1, then 0, then −1, then −2. (+2/+1) lies 2.77 eV above the valence-band top and 1.07 eV below the conduction-band bottom. (+1/0) lies 2.78 eV above the valence-band top and 1.07 eV below the conduction-band bottom. (0/−1) lies 2.95 eV above the valence-band top and 0.89 eV below the conduction-band bottom. (−1/−2) lies 3.05 eV above the valence-band top and 0.80 eV below the conduction-band bottom.", "Counting from the valence-band top, the study from r²SCAN's energies, in HSE06's gap of 3.3 eV, has (+2/+1) at 2.39 eV; (+1/0) at 2.45 eV; (0/−1) at 2.56 eV; (−1/−2) at 2.70 eV. That puts (+2/+1) 0.95 eV, (+1/0) 0.89 eV, (0/−1) 0.78 eV and (−1/−2) 0.64 eV below HSE06's conduction-band bottom.", "At a charge of +2, it has 4 Se at 2.23 to 2.32 Å. At a charge of +1, with one unpaired electron and 86% of the atoms' spin on one Be, one Cd and two Se, it has 3 Se at 2.20 to 2.25 Å, 1 Cd at 2.49 Å and 1 Be at 2.66 Å. At a charge of 0, it has 3 Se at 2.16 to 2.45 Å, 1 Cd at 2.27 Å and 1 Be at 2.56 Å, and one Se atom has moved 0.8 Å off its site. At a charge of −1, with one unpaired electron and 45% of the atoms' spin on one Be and one Cd, it has 2 Se at 2.16 to 2.21 Å, 2 Cd at 2.37 to 2.58 Å and 1 Be at 2.52 Å, and one Se atom has moved 1.0 Å off its site. At a charge of −2, it has 2 Se at 2.23 Å, 1 Be at 2.28 Å and 3 Cd at 2.40 to 2.48 Å, and one Cd atom has moved 1.3 Å towards it.", "At a charge of −1 or −2 the defect has more electrons than its kind usually holds. The extra electrons may be trapped on the host's atoms beside it, and no run shows whether they would be lower if trapped far away.", "The charges +1, 0 and −1 are stable by 0.09 eV at most, which is within this method's error, so they may not all be stable."], "on_the_method": {"known_error": "This sort of defect wasn't checked systematically, but donors' levels deeper than 0.1 eV were 0.4 eV from measured ones on average, and anion vacancies' 0.2 eV."}}, "run_times": {"this_property": ["Our DFT code, r²SCAN DFPT permittivity and Born charges with their ground state (24 atoms, 32 k-points, further k-points of its own for the field's response): 70 s on 16 vCPUs (AMD EPYC).", "Our DFT code, RPA@r²SCAN dielectric matrix at one q-point with its ground state (24 atoms, 2 k-points, 2,052 empty bands, 150 eV screening cutoff): 96 s on 16 vCPUs (AMD EPYC).", "Our DFT code, DD-RSH-CAM single point (24 atoms, 25 k-points): 3.7 min on 16 vCPUs (AMD EPYC).", "Our DFT code, DD-RSH-CAM's screened stand-in single point with band energies (24 atoms, 25 k-points, bands at 2 k-points): 4.6 min on 16 vCPUs (AMD EPYC).", "Our DFT code, r²SCAN single point (24 atoms, 25 k-points): 26 s on 4 vCPUs (AMD EPYC).", "Our DFT code, HSE06 single point with band energies (24 atoms, 25 k-points, bands at 2 k-points): 4.1 min on 16 vCPUs (AMD EPYC).", "Our DFT code, r²SCAN single point with band energies (24 atoms, 48 k-points, bands at 4 k-points): 36 s on 4 vCPUs (AMD EPYC).", "Our DFT code, r²SCAN DFPT Γ-point phonons, permittivity and Born charges with their ground state (24 atoms, 32 k-points, further k-points of its own for the field's response): 3.4 min on 16 vCPUs (AMD EPYC).", "pydefect, finite-size charge corrections, 25 runs: 2 to 3 s each on 4 vCPUs, summing to 54 s.", "Its runs, timed or not, include those on the perfect crystal, and the semilocal search for the defect's structures."]}}